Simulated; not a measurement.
{"formula": "MgGeAs2", "space_group": "I-42d", "property": "point defect", "of": {"defect": "As on Ge's site"}, "method": {"name": "r²SCAN supercell at one k-point, searched from several starting structures in PBEsol, corrected for its size, and set against HSE06's band edges, with the energies of the states that are stable or nearly so from a larger supercell of 96 atoms", "program": "VASP 6.6.1, with our DFT code for the band edges and the permittivity, and pydefect 0.10.1 for the correction", "known_error": "This sort of defect wasn't checked systematically, but donors' levels deeper than 0.1 eV were 0.4 eV from measured ones on average, and anion vacancies' 0.6 eV; formation energies were 0.5 eV off for Schottky and Frenkel pairs, nearly all in halides, and a like calculation of neutral oxygen vacancies was 0.8 eV off; those tests had no larger supercell."}, "notes": ["Charges from +1 to −1 were calculated, in a supercell of 48 atoms whose images lie 10.9 Å apart. There, at one mean-value k-point, away from Γ, VASP relaxed nine defect structures with PBEsol, and then, with r²SCAN, the best at each charge that the defect held. A relaxation stops, often at its first step in the second functional, once it is predicted to gain under 4 meV more in the first or 8 meV in the second, and that gain is counted. One that runs out of steps may have up to 50 meV left. The size correction (after Kumagai and Oba) uses a static permittivity of 11.9 to 12.5 by axis.", "Only the nearest neighbours are listed, so longer bonds may be left out.", "The remaining notes are on the crystal's structure and ground state.", "The gap in r²SCAN is typically 20 to 30% too narrow, by our tests."], "caution": "Some of these results are doubtful; see the notes after them.", "structure": {"cell": {"a": 5.962, "c": 11.097}, "sites": [["Mg", "4a", 0, 0, 0], ["Ge", "4b", 0, 0, 0.5], ["As", "8d", 0.2752, 0.25, 0.125]], "relaxed_in": "r²SCAN", "starting_structure": "a calculated one from the Materials Project"}, "values": {"host_band_gap_eV": 1.51, "stable_charges": [1, 0, -1], "transition_levels": [{"charges": "+1/0", "above_valence_band_eV": 0.97, "below_conduction_band_eV": 0.54}, {"charges": "0/-1", "above_valence_band_eV": 1.37, "below_conduction_band_eV": 0.14}], "formation_energy_with_fermi_level_at_valence_band_top_eV": {"+1": 0.29, "0": 1.26, "-1": 2.64}, "formation_energy_with_fermi_level_in_mid_gap_eV": 1.04, "growth_for_these_energies": {"favours_the_defect": "most", "chemical_potentials_from_elements_at_0_K_eV": {"As": -0.07, "Ge": -0.05}, "in_equilibrium_with": ["the phases into which the crystal would decompose, in its place", "solid GeAs₂ from the Materials Project", "solid Mg₃As₂ from the Materials Project"]}, "unpaired_electrons": {"+1": 0, "0": 1, "-1": 0}, "capture_of_a_carrier": {"charge_before": 0, "captures": "hole", "zero_phonon_line_eV": 0.97, "relaxation_energy_eV": 0.17, "mean_phonon_energy_meV": 25, "huang_rhys_factor": 6.8, "classical_barrier_to_nonradiative_capture_eV": 0.97, "emission_peak_if_radiative_eV": 0.81, "emission_width_at_300_K_eV": 0.23}}, "ground_state": {"method": "r²SCAN", "program": "our DFT code", "energy_above_hull_meV_per_atom": 8, "magnetic_order": "none"}, "notes_on_the_results": {"notes": ["Aligned by the mean electrostatic potential, HSE06's valence-band top lies 0.18 eV below r²SCAN's, and its conduction-band bottom 0.11 eV above r²SCAN's, whose gap is 1.21 eV with the supercell's settings. Unless it is said below, a deep level stays put while those edges move, so its depth changes by that edge's shift.", "With r²SCAN, VASP also relaxed the states that are stable or nearly so in a larger supercell, of 96 atoms whose images lie 13.8 Å apart, and corrected them likewise. That changed their energies by 0.00 eV at +1, −0.01 eV at 0 and −0.04 eV at −1. The results include those changes, while the structures, the relaxation that follows a capture and any other state's energy are the first cell's. Counting from the valence-band top, the first cell alone gave (+1/0) at 0.98 eV; (0/−1) at 1.40 eV.", "At a charge of +1, it has 4 As at 2.45 Å, where Ge had 4 As at 2.44 Å. At a charge of 0, with one unpaired electron and 78% of the atoms' spin on five As, it has 4 As at 2.51 Å, where Ge had 4 As at 2.44 Å. At a charge of −1, it has 4 As at 2.52 to 2.63 Å, where Ge had 4 As at 2.44 Å.", "These energies put the crystal 8 meV per atom above its competing phases of other formulas, which is within the functional's error, so it is taken as level with them, which narrows the chemical potentials' range or fixes them.", "At a charge of 0 the defect can capture a hole from the valence-band top, which frees 0.97 eV. The atoms then move, by 2.4 amu^½ Å in mass-weighted distance, and give 0.17 eV to phonons, so the emission peaks at 0.81 eV. Of that relaxation, 0.03 eV is the correction for the cell's size, mostly for the ions' polarisation beyond it. The motion and its forces are only those within the cell. By the forces that set off that motion, the phonons' mean energy is 25 meV, and so the Huang–Rhys factor is 6.8. That makes the band 0.15 eV wide at half its height in the cold, and 0.23 eV at 300 K. The two states' parabolas cross 0.97 eV up, which is the classical barrier to capture without light. Any error in HSE06's gap passes into these energies. Stiff modes rule the phonons' mean energy, so the Huang–Rhys factor is a lower bound. In our tests in GaN, this method's emission peaks were 0.15 to 0.9 eV too low.", "These further numbers aren't settled. At a charge of 0 the search for a trapped electron found one that is bound by 0.60 eV, but only 18% of it lies on its leading atom. The distortion that traps the electron costs 0.17 eV, so that its light would peak at 0.73 eV."]}, "run_times": {"this_property": ["Our DFT code, r²SCAN single point (8 atoms, 75 k-points): 8 s on 4 vCPUs (AMD EPYC).", "Our DFT code, HSE06 single point with band energies (8 atoms, 75 k-points, bands at 5 k-points): 66 s on 16 vCPUs (AMD EPYC).", "Our DFT code, r²SCAN single point with band energies (8 atoms, 5×5×5 k-mesh, bands at 4 k-points): 11 s on 4 vCPUs (AMD EPYC).", "Our DFT code, r²SCAN DFPT Γ-point phonons, permittivity and Born charges with their ground state (8 atoms, 147 k-points, 8×8×8 k-mesh for the density and further k-points of its own for the field's response): 7.6 min on 4 vCPUs (Intel Xeon Platinum 8259CL).", "pydefect, finite-size charge corrections, 18 runs: 2 to 3 s each on 4 vCPUs, summing to 47 s.", "Its runs, timed or not, include those on the perfect crystal, and any on an element, but not those behind its hull of competing phases."]}}